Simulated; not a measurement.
{"formula": "Ga2GeTe", "space_group": "I-42d", "property": "point defect", "of": {"defect": "interstitial Ge"}, "method": {"name": "r²SCAN+rVV10 supercell at one k-point, searched from several starting structures in PBEsol, corrected for its size, and set against HSE06's band edges", "program": "VASP 6.6.1, with our DFT code for the band edges and the permittivity, and pydefect 0.10.1 for the correction", "known_error": "This sort of defect wasn't checked systematically, but donors' levels deeper than 0.1 eV were 0.4 eV from measured ones on average, and anion vacancies' 0.6 eV; formation energies were 0.5 eV off for Schottky and Frenkel pairs, nearly all in halides, and a like calculation of neutral oxygen vacancies was 0.8 eV off."}, "notes": ["Charges from +4 to −2 were calculated, in a supercell of 48 atoms whose images lie 11.1 Å apart. There, at one mean-value k-point, away from Γ, VASP relaxed 38 defect structures with PBEsol, and then, with r²SCAN+rVV10, the best at each charge that the defect held. A relaxation stops, often at its first step in the second functional, once it is predicted to gain under 4 meV more in the first or 8 meV in the second, and that gain is counted. One that runs out of steps may have up to 50 meV left. The size correction (after Kumagai and Oba) uses a static permittivity of 15.7 to 16.3 by axis.", "Each charge's spin was chosen in PBEsol, at a k-point that splits degenerate levels, so a higher one may be the true one. Only its likeliest places were calculated, so a lower one may have been missed. Only the nearest neighbours are listed, so longer bonds may be left out.", "The remaining notes are on the crystal's structure and ground state.", "Without spin–orbit coupling, a narrow gap in r²SCAN+rVV10 of a compound of Sb, Te, Hg or Tl can be too wide as well as too narrow.", "With spin–orbit coupling a gap in r²SCAN+rVV10 is usually too narrow, so it needn't be nearer the real one than the gap without."], "values": {"host_band_gap_eV": 1.13, "stable_charges": [2, 0, -2], "further_charges_may_be_stable": true, "transition_levels": [{"charges": "+2/0", "above_valence_band_eV": 0.53, "below_conduction_band_eV": 0.6}, {"charges": "0/-2", "above_valence_band_eV": 0.82, "below_conduction_band_eV": 0.31}], "formation_energy_with_fermi_level_at_valence_band_top_eV": {"+2": 1.95, "+1": 2.79, "0": 3.01, "-1": 3.89, "-2": 4.65}, "formation_energy_with_fermi_level_in_mid_gap_eV": 3.01, "growth_for_these_energies": {"favours_the_defect": "most", "chemical_potentials_from_elements_at_0_K_eV": {"Ge": 0.0}, "in_equilibrium_with": ["elemental Ge"]}, "opposite_growth": {"chemical_potentials_from_elements_at_0_K_eV": {"Ge": -0.07}, "in_equilibrium_with": ["elemental Ga", "solid GaTe from the Materials Project"], "adds_to_formation_energy_eV": 0.07}, "capture_of_a_carrier": {"charge_before": -2, "captures": "hole", "zero_phonon_line_eV": 0.76, "relaxation_energy_eV": 0.21, "mean_phonon_energy_meV": 15, "huang_rhys_factor": 13.9, "classical_barrier_to_nonradiative_capture_eV": 0.35, "emission_peak_if_radiative_eV": 0.55, "emission_width_at_300_K_eV": 0.25}}, "structure": {"cell": {"a": 5.934, "c": 11.879}, "sites": [["Ga", "8d", 0.2056, 0.25, 0.125], ["Ge", "4a", 0, 0, 0], ["Te", "4b", 0, 0, 0.5]], "relaxed_in": "r²SCAN+rVV10", "starting_structure": "a calculated one from the Alexandria database"}, "ground_state": {"method": "r²SCAN+rVV10", "program": "our DFT code", "energy_above_hull_meV_per_atom": 0, "magnetic_order": "none"}, "notes_on_the_results": {"notes": ["Aligned by the mean electrostatic potential, HSE06's valence-band top lies 0.13 eV below r²SCAN+rVV10's, and its conduction-band bottom 0.23 eV above r²SCAN+rVV10's, whose gap is 0.77 eV with the supercell's settings. These values leave out spin–orbit coupling, which narrows the ground state's gap by 0.17 eV. Unless it is said below, a deep level stays put while those edges move, so its depth changes by that edge's shift.", "The level (+2/0) takes more than one electron at once (negative U), and there the charge +1 lies 0.31 eV higher. The level (0/−2) takes more than one electron at once, but there the charge −1 lies 0.06 eV higher, so near that a negative U isn't shown.", "At a charge of +2, it has 4 Ga at 2.72 to 2.86 Å, 3 Ge at 2.96 to 3.07 Å and 3 Te at 2.97 to 3.00 Å. At a charge of 0, it has 2 Ga at 2.49 to 2.86 Å, 1 Te at 2.66 Å and 2 Ge at 2.77 to 2.88 Å, and one Te atom has moved 1.1 Å away from it. At a charge of −2, it has 3 Ga at 2.42 to 2.54 Å and 1 Te at 2.61 Å, and one Te atom has moved 1.6 Å away from it.", "At a charge of −2 the defect can capture a hole from the valence-band top, which frees 0.76 eV. The atoms then move, by 4.3 amu^½ Å in mass-weighted distance, and give 0.21 eV to phonons, so the emission peaks at 0.55 eV. Of that relaxation, 0.02 eV is the correction for the cell's size, mostly for the ions' polarisation beyond it. The motion and its forces are only those within the cell. By the forces that set off that motion, the phonons' mean energy is 15 meV, and so the Huang–Rhys factor is 14. That makes the band 0.14 eV wide at half its height in the cold, and 0.25 eV at 300 K. The two states' parabolas cross 0.35 eV up, which is the classical barrier to capture without light. Any error in HSE06's gap passes into these energies. This capture is at the level (−1/−2), 0.76 eV above the valence-band top and 0.37 eV below the conduction-band bottom. That isn't among the levels above, since the state at a charge of −1 misses being stable by 0.06 eV where it comes nearest. In that state, with one unpaired electron and 30% of the atoms' spin on one Ge, it has 3 Ga at 2.43 to 2.68 Å and 1 Te at 2.59 Å, and one Te atom has moved 1.6 Å away from it. Stiff modes rule the phonons' mean energy, so the Huang–Rhys factor is a lower bound. In our tests in GaN, this method's emission peaks were 0.15 to 0.9 eV too low."]}, "run_times": {"this_property": ["Our DFT code, r²SCAN single point, 2 runs (8 atoms): 12 s (75 k-points) and 16 s (200 k-points) on 4 vCPUs (Intel Xeon).", "Our DFT code, r²SCAN single point with band energies, 3 runs (8 atoms): from 6 s (5×5×5 k-mesh, bands at 4 k-points) to 23 s (147 k-points, bands at 3 k-points) on 4 vCPUs, summing to 51 s.", "Our DFT code, HSE06 single point with band energies (8 atoms, 75 k-points, bands at 3 k-points): 58 s on 16 vCPUs (AMD EPYC).", "Our DFT code, r²SCAN DFPT Γ-point phonons, permittivity and Born charges with their ground state (8 atoms, 200 k-points, further k-points of its own for the field's response): 3.3 min on 4 vCPUs (AMD EPYC 9R45).", "pydefect, finite-size charge corrections, 35 runs: 2 to 3 s each on 4 vCPUs, summing to 83 s.", "Its runs, timed or not, include those on the perfect crystal, and any on an element, but not those behind its hull of competing phases."]}}